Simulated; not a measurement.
{"formula": "Ni14PtAl", "space_group": "Amm2", "property": "magnetic ground state among collinear orders", "method": {"name": "r²SCAN", "program": "dft", "known_error": "On metals of V to Ni other than oxides and halides in our tests, it told rightly whether a magnet has a net moment or is an antiferromagnet in 82 of 96, made strong magnets' net moments 14% too large on average, and gave moments to 13 of 22 that have no magnetic order. Its competing phases and elements may have used any of our builds. Put on one zero, their energies agreed within 0.13 meV per atom in nine of ten, but about one magnetic run in fifty ended in another state."}, "notes": ["The moments are spins alone, and a site's is that within a sphere whose radius is about 0.4 of its atom's shortest bond.", "A label such as Ni1 counts that element's sites, in the structure's order.", "The values with spin–orbit coupling rest on a further run, with no atom moved and the spins started along c. All the others leave it out.", "Moments that are too large can reverse the polarisation's sign, as they do in iron.", "In our tests r²SCAN made most magnetic metals' net moments too large, a few by over half. A weak moment can be several times too large, and even a large one may not be real."], "caution": "Some of these results are doubtful; see the notes after them.", "structure": {"cell": {"a": 8.168, "b": 4.984, "c": 8.681}, "sites": [["Ni", "2a", 0, 0, -0.0002], ["Ni", "2a", 0, 0, 0.5], ["Ni", "4c", 0.2439, 0, 0.6631], ["Ni", "4c", 0.2469, 0, 0.1657], ["Ni", "4d", 0, 0.2504, 0.249], ["Ni", "4e", 0.5, 0.25, 0.5822], ["Ni", "8f", 0.2428, 0.2466, 0.4169], ["Pt", "2b", 0.5, 0, 0.831], ["Al", "2b", 0.5, 0, 0.3326]], "relaxed_in": "r²SCAN", "starting_structure": "a calculated one from the Alexandria database"}, "values": {"magnetic_order": "ferromagnetic", "kind_of_order_is_decided_in_this_method": true, "net_moment_μB_per_formula_unit": 9.63, "magnetisation_T": 0.64, "site_moments_μB": {"Ni1": 0.81, "Ni2": 0.78, "Ni3": 0.82, "Ni4": 0.75, "Ni5": 0.81, "Ni6": 0.55, "Ni7": 0.74, "Pt": 0.2, "Al": -0.03}, "spin_polarisation_at_fermi_level_percent": -65, "with_spin_orbit": {"sizes_of_spin_moments_μB": {"Ni": {"from": 0.53, "to": 0.81}, "Pt": 0.2}, "net_spin_moment_μB_per_formula_unit": 9.43}, "without_it_on_the_same_k_points": {"sizes_of_spin_moments_μB": {"Ni": {"from": 0.54, "to": 0.81}, "Pt": 0.2}, "net_spin_moment_μB_per_formula_unit": 9.47}, "list_of_orders": [{"order": "parallel spins", "energy_meV_per_magnetic_atom": 0}, {"order": "spins opposed in all of the Ni4–Ni4 pairs at 4.13 Å (0.8 μB on only 6/7 of the Ni)", "energy_meV_per_magnetic_atom": 13.1}, {"order": "no moments", "energy_meV_per_magnetic_atom": 96}]}, "ground_state": {"method": "r²SCAN", "program": "dft", "energy_above_hull_meV_per_atom": 50}, "notes_on_the_results": {"notes": ["By their coarse meshes of k-points, the list's energies can be several meV off.", "The polarisation is averaged over about 0.1 eV, and is negative since it favours the minority spin.", "This is the lowest state found from 14 collinear starts. The list's distances and energies, per Ni, are from rougher runs with fewer k-points, on the structure relaxed from parallel spins. With the two compared states relaxed and with the full k-points, the best other state lies 13.4 meV per Ni higher."]}}